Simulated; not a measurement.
{"formula": "Na3Sc2(BO3)3", "space_group": "R-3c", "property": "dielectric response", "method": {"name": "r²SCAN perturbation theory, at 0 K", "program": "dft"}, "notes": ["The indices and the reflectance, at normal incidence, hold well below the gap and above the vibrations, and the polarisability is by Clausius and Mossotti's relation. A single permittivity is a mean over directions, and the single index and the reflectance follow from the mean electronic permittivity. The principal indices are listed lowest first, and the birefringence is their spread.", "Tensors have x along a and y in the plane of a and b, and a Born tensor is that of the atom at its site's listed position, with a row for each direction of the field. An element's sites are numbered in the structure's order.", "The listed frequencies are harmonic, at Γ and transverse, with each degenerate set given once, and a negative one is imaginary. Stability away from Γ wasn't calculated.", "The remaining notes are on the crystal's structure and ground state.", "The gap in r²SCAN is typically 20 to 30% too narrow, by our tests."], "caution": "Some of these results are doubtful; see the notes after them.", "values": {"static_permittivity": null, "electronic_permittivity": 2.78, "ionic_permittivity": null, "refractive_index": 1.67, "principal_refractive_indices": [1.641, 1.68, 1.68], "birefringence": 0.039, "reflectance_below_the_gap": 0.063, "electronic_polarisability_Å3_per_formula_unit": 18.9, "static_permittivity_tensor": null, "electronic_permittivity_tensor": [[2.82, 0, 0], [0, 2.82, 0], [0, 0, 2.69]], "born_charges_e": [{"site": "Na", "mean": 1.05, "tensor": [[1.11, 0, 0], [0, 1.01, -0.14], [0, -0.11, 1.04]]}, {"site": "Sc", "mean": 3.85, "tensor": [[3.91, -0.13, 0], [0.13, 3.91, 0], [0, 0, 3.74]]}, {"site": "B", "mean": 2.41, "tensor": [[3.26, 0, 0], [0, 2.11, -1.66], [0, -1.41, 1.85]]}, {"site": "O1", "mean": -2.05, "tensor": [[-3.14, 0, 0], [0, -1.22, 0.16], [0, 0.16, -1.78]]}, {"site": "O2", "mean": -1.99, "tensor": [[-1.77, 0.73, -0.57], [0.69, -2.4, 1.18], [-0.55, 1.09, -1.8]]}], "infrared_active_frequencies_cm-1": [38, 90, 103, 107, 147, 168, 195, 233, 242, 243, 275, 290, 314, 328, 368, 387, 618, 625, 640, 728, 736, 1013, 1231, 1256, 1330], "permittivity_that_each_adds": null, "other_optical_frequencies_cm-1": [-45, -26, 76, 92, 112, 137, 152, 174, 176, 185, 186, 211, 220, 227, 233, 236, 252, 262, 296, 307, 309, 344, 356, 389, 399, 435, 624, 626, 642, 643, 646, 728, 742, 1012, 1019, 1037, 1232, 1253, 1270, 1356, 1396], "highest_polar_longitudinal_frequency_cm-1": 1422}, "structure": {"cell": {"a": 8.579, "c": 20.017}, "sites": [["Na", "18e", 0.3326, 0, 0.25], ["Sc", "12c", 0, 0, 0.1726], ["B", "18e", 0.6597, 0, 0.25], ["O", "18e", 0.8207, 0, 0.25], ["O", "36f", 0.0303, 0.2204, 0.1251]], "relaxed_in": "r²SCAN", "starting_structure": "a measured one from the Crystallography Open Database"}, "ground_state": {"method": "r²SCAN", "program": "dft", "energy_above_hull_meV_per_atom": 4, "magnetic_order": "none"}, "notes_on_the_results": {"notes": ["The static permittivity is too unsure to count as a result. A vibration at Γ is imaginary, at 45i cm⁻¹, so in r²SCAN the crystal would distort, unless zero-point motion or heat holds it. The ions' response holds only at a minimum. Moving the atoms along the vibration at 45i cm⁻¹ would lower the space group to R-3. As calculated, the static permittivity would be 10.2 in the plane of a and b and 11.2 along c, with a mean of 10.5.", "The lowest optical vibration's kinetic energy is 62% O and 37% Na, and the highest one's 65% B and 34% O.", "By site, the lowest vibration's kinetic energy is 37% Na, 33% O2 and 29% O1.", "The structure's symmetry forbids piezoelectricity."], "on_the_method": {"known_error": "In our tests against measurements, in r²SCAN, electronic permittivities under 5, in transition metals' compounds, were typically 10% off (4 crystals)."}}, "run_times": {"this_property": ["r²SCAN DFPT Γ-point phonons, permittivity and Born charges with their ground state (34 atoms, 3×3×3 k-mesh, further k-points of its own for the field's response): 57 s on 16 vCPUs (AMD EPYC)."]}}